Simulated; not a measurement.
{"formula": "PbZnO2", "space_group": "Pmn2_1", "property": "electric field gradients and quadrupole couplings", "method": {"name": "r²SCAN+rVV10", "program": "dft", "known_error": "In our tests on 74 crystals, 83 quadrupole couplings of various elements lay typically 10% from the measured ones, and within 25% four times in five, though small ones can be far off."}, "notes": ["The gradients are for atoms at rest. Vzz is the tensor's principal value of largest size. A coupling is the size of eQVzz/h, for the isotope's tabulated quadrupole moment Q (Stone, IAEA, INDC(NDS)-0833, 2021). A site's number counts its element's sites in the structure's order.", "Spin–orbit coupling is left out, which can move the gradients at and beside Pb. In our tests it moved some heavy elements' by next to nothing, and Bi's in Bi₂Se₃ by over half.", "We haven't compared a gradient at Pb with measurement, so the known error doesn't cover it.", "The remaining notes are on the crystal's structure and ground state.", "The gap in r²SCAN+rVV10 is typically 20 to 30% too narrow, by our tests.", "With spin–orbit coupling a gap in r²SCAN+rVV10 is usually too narrow, so it needn't be nearer the real one than the gap without."], "caution": "Some of these results are doubtful; see the notes after them.", "structure": {"cell": {"a": 3.423, "b": 9.233, "c": 4.001}, "sites": [["Pb", "2a", 0, 0.1706, 0], ["Zn", "2a", 0, 0.5864, 0.0554], ["O", "2a", 0, 0.4037, 0.8125], ["O", "2a", 0, 0.7727, 0.8353]], "relaxed_in": "r²SCAN+rVV10", "starting_structure": "a calculated one from the Alexandria database"}, "values": {"sites": {"Pb": {"Vzz_1e21_V_per_m2": -30.0, "asymmetry": 0.87}, "Zn": {"Vzz_1e21_V_per_m2": 4.31, "asymmetry": 0.81, "Vzz_axis": "along c", "isotope": "67Zn", "quadrupole_coupling_size_MHz": 12.7, "highest_NQR_line_MHz": 3.47}, "O1": {"Vzz_1e21_V_per_m2": -3.01, "asymmetry": 0.42, "isotope": "17O", "quadrupole_coupling_size_MHz": 1.86, "highest_NQR_line_MHz": 0.541}, "O2": {"Vzz_1e21_V_per_m2": -4.33, "asymmetry": 0.07, "isotope": "17O", "quadrupole_coupling_size_MHz": 2.68, "highest_NQR_line_MHz": 0.803}}}, "ground_state": {"method": "r²SCAN+rVV10", "program": "dft", "energy_above_hull_meV_per_atom": 61, "magnetic_order": "none"}, "notes_on_the_results": {"notes": ["Where the asymmetry is near 1, Vzz's sign and axis say little."]}, "run_times": {"this_property": ["r²SCAN+rVV10 single point with electric field gradients (8 atoms, 288 k-points): 29 s on 4 vCPUs (Intel Xeon)."]}}